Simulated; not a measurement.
{"formula": "HgZnCoF6", "space_group": "P-31c", "property": "Bader charges", "method": {"name": "r²SCAN+U (U = 2.3 eV on Co), with Bader's analysis of the density", "program": "our DFT code", "known_error": "In our tests on over 100 crystals, our DFT code's and VASP's mean charges of an element differed by 0.01 e in the median, and by about 0.3 e at most, in perchlorates, where our DFT code's match a calculation with all the electrons."}, "notes": ["A Bader charge is not an oxidation state: in a salt it's usually smaller, and in an alloy it also counts how the atoms share the space.", "Our own script averages the atoms' charges, and gives any maximum of the density on a bond between two like atoms of a non-metal or metalloid to those atoms.", "The values leave out spin–orbit coupling.", "The remaining notes are on the crystal's structure and ground state.", "In our tests on five chlorides and bromides, the gap in r²SCAN with a U was up to 1.5 eV too narrow. We have tested no fluoride, whose gap may be several eV too narrow.", "r²SCAN+U can choose the wrong magnetic order, or give one to a crystal that really has none."], "caution": "The crystal's structure or ground state is in some doubt; see the notes after the results.", "structure": {"cell": {"a": 5.346, "c": 9.62}, "sites": [["Hg", "2b", 0, 0, 0], ["Zn", "2c", "1/3", "2/3", 0.25], ["Co", "2d", "2/3", "1/3", 0.25], ["F", "12i", -0.0017, 0.3549, 0.6383]], "relaxed_in": "r²SCAN+U (U = 2.3 eV on Co)", "starting_structure": "a calculated one from the Alexandria database"}, "values": {"mean_charges_e": {"Hg": 1.39, "Zn": 1.52, "Co": 1.55, "F": -0.74}, "mean_basin_volumes_Å3": {"Hg": 18.4, "Zn": 8.6, "Co": 9.2, "F": 13.8}}, "ground_state": {"method": "r²SCAN+U", "program": "our DFT code", "energy_above_hull_meV_per_atom": 26, "magnetic_order": "antiferromagnetic", "kind_of_order_is_decided_in_this_method": false}, "notes_on_the_results": {"notes": ["The remaining notes are on the crystal's structure and ground state.", "The magnetic order is undecided, since the lowest states are too close to rank with confidence."]}, "run_times": {"this_property": ["Our DFT code, r²SCAN+U single point with Bader charges (36 atoms, 96 k-points, spin-polarised): 98 s on 16 vCPUs (Intel Xeon)."]}}